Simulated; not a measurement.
{"formula": "La2MgZnTe5", "space_group": "Cmc2_1", "property": "spin–orbit splittings at the band edges", "method": {"name": "r²SCAN with spin–orbit coupling", "program": "dft", "known_error": "In our tests on 11 semiconductors with no atom heavier than tellurium, r²SCAN's split-off energies were typically 5% under the measured ones (in Carrier and Wei, arXiv:cond-mat/0403409), while its gaps are usually too narrow, and its spin splittings have had only one test against measurement (Sakano et al., arXiv:1205.3005)."}, "notes": ["The bands, and so the gap, were made self-consistent with spin–orbit coupling, with no atom moved.", "Coordinates of k are in the reciprocal axes of the conventional cell.", "The remaining notes are on the crystal's structure and ground state.", "Without spin–orbit coupling, a narrow gap in r²SCAN+rVV10 of a compound of Sb, Te, Hg or Tl can be too wide as well as too narrow.", "With spin–orbit coupling a gap in r²SCAN+rVV10 is usually too narrow, so it needn't be nearer the real one than the gap without."], "structure": {"cell": {"a": 4.366, "b": 19.011, "c": 12.95}, "sites": [["La", "4a", 0, 0.1132, 0], ["La", "4a", 0, 0.1307, 0.3839], ["Mg", "4a", 0, 0.2025, 0.6738], ["Zn", "4a", 0, 0.4367, 0.2318], ["Te", "4a", 0, 0.0468, 0.6246], ["Te", "4a", 0, 0.2861, 0.0231], ["Te", "4a", 0, 0.3103, 0.3335], ["Te", "4a", 0, 0.3544, 0.688], ["Te", "4a", 0, 0.4977, 0.9078]], "relaxed_in": "r²SCAN+rVV10", "starting_structure": "a calculated one from the Alexandria database"}, "values": {"r²SCAN_gap_without_the_coupling_eV": 1.08, "r²SCAN_gap_with_the_coupling_eV": 0.88, "valence_top_at": "Γ", "conduction_bottom_at": "near k = (0, 1, 0.21)", "valence_spin_splitting_meV": 0, "valence_spin_splitting_coefficient_α_eV_Å": 0.09, "conduction_spin_splitting_meV": 0}, "ground_state": {"method": "r²SCAN+rVV10", "program": "dft", "energy_above_hull_meV_per_atom": 21, "magnetic_order": "none"}, "notes_on_the_results": {"notes": ["Without the coupling, the valence edge at Γ has three levels within 183 meV. With it, the second pair of levels there lies 136 meV lower than the first, and the third 742 meV lower. The closest fit to one threefold level has a split-off energy of 661 meV. That doesn't count as a value, since without the coupling another level lies 505 meV lower, and the coupling here may be strong enough to mingle the two.", "Without the coupling, the conduction edge isn't a threefold level that lies clear of the other bands, so it gets no split-off energy.", "Spins at the valence edge: the band's two branches lie within 1 meV of each other. Near Γ they part by 2αk, with a linear coefficient α of 0.09 eV Å along [1 0 0] and next to nothing across it. The spins keep mostly to one axis, along [0 1 0]. Their component along it makes up 97% of their squared length, with each direction of k weighted by its splitting squared. Rashba's pattern makes up 33% of the spins' squared length, with the same weights.", "Spins at the conduction edge: the band's two branches lie within 1 meV of each other. The edge lies 0.101 Å⁻¹ from the zone-boundary point k = (0, 1, 0), where time reversal makes them meet, and 14 meV lower than the band there. That is more than the splitting, so the edge has been moved by something else, and no linear coefficient describes it. Close to that point the band's branches part by 2αk, with α of 0.08 eV Å along [0 1 0], 0.05 along [1 0 0], and next to nothing at right angles to both, which doesn't count as the edge's."]}, "run_times": {"this_property": ["r²SCAN single point, 2 runs (18 atoms): 21 s (20 k-points) and 51 s (80 k-points) on 4 vCPUs (AMD EPYC).", "r²SCAN single point with band energies (18 atoms, 20 k-points, bands at 48 k-points): 22 s on 16 vCPUs (AMD EPYC).", "r²SCAN single point with band energies (18 atoms, 20 k-points, bands at 16 k-points): 34 s on 4 vCPUs (AMD EPYC).", "r²SCAN+SOC single point with band energies (18 atoms, 20 k-points, with a search for the band edges over many further k-points): 2.6 min on 16 vCPUs (AMD EPYC).", "Together these used 55 vCPU-minutes."]}}